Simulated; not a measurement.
{"material": "amorphous B₀.₈Si₀.₂O₁.₆ on 4H-SiC", "family": "amorphous insulators on GaN and silicon carbide", "design": {"channel": "4H-SiC", "host": "B", "guest": "Si", "share": 0.2, "nitrogen": 0}, "what": "one periodic stack of amorphous B₀.₈Si₀.₂O₁.₆ and 4H-SiC(0001), with two interfaces", "formula": "B36C120H24O84Si129", "method": "Quenched from the melt with the learned potential PET-MAD, and partly relaxed in r²SCAN with the channel's inner planes held. The barriers use this stack's line-up, HSE06 edges for the channel, and dielectric-dependent PBE0 edges for the vibrating glass. The channel is two mirrored halves, whose backs are capped with hydrogen and face each other across a gap.", "check_against_measurements": {"summary": "Barriers for holes were compared with 18 photoemission values from three groups, mostly of simple oxides on GaN. A change of insulator within one group's values was 0.63 eV off, against 1.03 eV for predicting no change, but among the metal oxides alone it was hardly better than predicting no change. Barriers for electrons failed the same check (1.6 eV off, no better than no change), and oxynitrides, the interface's own dipole and the other properties are unchecked.", "properties": {"barrier for holes": {"bar": "missed, with an error in a change of 0.63 eV, where 0.5 was allowed and predicting no change gives 1.03", "least_change_taken_as_resolved": "0.65 eV"}}, "failed": {"barrier for electrons": "an error in a change of 1.63 eV, against a bar of 0.50 and 1.60 for predicting no change"}}, "known_limit": "Against 12 measured cases on GaN and SiC, ten of this method's conduction edges were within about 0.8 eV, as often high as low. MgO's was about 3 eV too low, and that of an oxide of Al and Ti 1.5 eV too high. So a change in the barrier for electrons between insulators was no better than predicting none.", "caveats": ["By our own rule, a cell is partly crystallised if its cations' strongest Bragg peak is over half a perfect crystal's. Glassy ones have 0.15 to 0.4 of it, and some lie between.", "The hybrid's gaps of these glasses can miss those of real films by about 2 eV either way. Silica's is 9.9 eV against a measured 8.9 (Afanas'ev and Stesmans, 2000), and MgO's barriers on GaN are 2.3 eV for holes and 0.1 for electrons, against a measured 1.2 and 2.8 (Supardan and colleagues, 2019)."], "quench_ps": 13.8, "partly_crystallised": false, "strongest_bragg_peak_of_the_cations": 0.252, "barriers_ev": {"electrons": 3.643, "holes": 3.603}, "r2scan_gap_at_one_k_point_ev": 2.876, "largest_force_left_ev_angstrom": 0.315, "structure_from_learned_potential": {"lattice_angstrom": [[9.228, 5.328, 0.0], [-9.228, 5.328, 0.0], [0.0, 0.0, 46.777]], "sites_fractional": [["Si", 0.0073, 0.5073, 0.585], ["Si", 0.1659, 0.836, 0.5825], ["Si", 0.005, 0.0052, 0.585], ["Si", 0.1703, 0.3384, 0.5855], ["Si", 0.3305, 0.6707, 0.5832], ["Si", 0.3277, 0.1657, 0.5859], ["Si", 0.5023, 0.509, 0.586], ["Si", 0.6645, 0.8314, 0.5855], ["Si", 0.4951, 0.0002, 0.5869], ["Si", 0.6702, 0.3331, 0.5867], ["Si", 0.838, 0.6729, 0.5869], ["Si", 0.8317, 0.1723, 0.5863], ["C", 0.1665, 0.6705, 0.5698], ["C", 0.334, 0.004, 0.5717], ["C", 0.1675, 0.1719, 0.5714], ["C", 0.3348, 0.5039, 0.5718], ["C", 0.5001, 0.8367, 0.5726], ["C", 0.5005, 0.336, 0.5753], ["C", 0.6705, 0.6689, 0.5719], ["C", 0.8335, 0.0031, 0.5744], ["C", 0.6636, 0.1656, 0.5723], ["C", 0.8359, 0.5034, 0.5738], ["C", 0.9989, 0.8368, 0.5713], ["C", 0.0014, 0.3362, 0.5728], ["Si", 0.1663, 0.6669, 0.5307], ["Si", 0.3341, 0.0011, 0.5317], ["Si", 0.1669, 0.1676, 0.5316], ["Si", 0.3335, 0.5003, 0.5317], ["Si", 0.5001, 0.8344, 0.532], ["Si", 0.5001, 0.3337, 0.533], ["Si", 0.6676, 0.6669, 0.5319], ["Si", 0.8332, 0.0006, 0.5327], ["Si", 0.6657, 0.1661, 0.5322], ["Si", 0.8337, 0.5007, 0.5326], ["Si", 0.999, 0.8335, 0.5315], ["Si", 0.0002, 0.3336, 0.5322], ["C", 0.1667, 0.5, 0.5187], ["C", 0.3333, 0.8333, 0.5187], ["C", 0.1667, 1.0, 0.5187], ["C", 0.3333, 0.3333, 0.5187], ["C", 0.5, 0.6667, 0.5187], ["C", 0.5, 0.1667, 0.5187], ["C", 0.6667, 0.5, 0.5187], ["C", 0.8333, 0.8333, 0.5187], ["C", 0.6667, 1.0, 0.5187], ["C", 0.8333, 0.3333, 0.5187], ["C", 0.0, 0.6667, 0.5187], ["C", 0.0, 0.1667, 0.5187], ["Si", 0.1667, 0.5, 0.4782], ["Si", 0.3333, 0.8333, 0.4782], ["Si", 0.1667, 1.0, 0.4782], ["Si", 0.3333, 0.3333, 0.4782], ["Si", 0.5, 0.6667, 0.4782], ["Si", 0.5, 0.1667, 0.4782], ["Si", 0.6667, 0.5, 0.4782], ["Si", 0.8333, 0.8333, 0.4782], ["Si", 0.6667, 1.0, 0.4782], ["Si", 0.8333, 0.3333, 0.4782], ["Si", 0.0, 0.6667, 0.4782], ["Si", 0.0, 0.1667, 0.4782], ["C", 0.1667, 0.6667, 0.4647], ["C", 0.3333, 0.0, 0.4647], ["C", 0.1667, 0.1667, 0.4647], ["C", 0.3333, 0.5, 0.4647], ["C", 0.5, 0.8333, 0.4647], ["C", 0.5, 0.3333, 0.4647], ["C", 0.6667, 0.6667, 0.4647], ["C", 0.8333, 0.0, 0.4647], ["C", 0.6667, 0.1667, 0.4647], ["C", 0.8333, 0.5, 0.4647], ["C", 0.0, 0.8333, 0.4647], ["C", 0.0, 0.3333, 0.4647], ["Si", 0.1667, 0.6667, 0.4244], ["Si", 0.3333, 0.0, 0.4244], ["Si", 0.1667, 0.1667, 0.4244], ["Si", 0.3333, 0.5, 0.4244], ["Si", 0.5, 0.8333, 0.4244], ["Si", 0.5, 0.3333, 0.4244], ["Si", 0.6667, 0.6667, 0.4244], ["Si", 0.8333, 0.0, 0.4244], ["Si", 0.6667, 0.1667, 0.4244], ["Si", 0.8333, 0.5, 0.4244], ["Si", 0.0, 0.8333, 0.4244], ["Si", 0.0, 0.3333, 0.4244], ["C", 1.0, 0.5, 0.411], ["C", 0.1667, 0.8333, 0.411], ["C", 0.0, 0.0, 0.411], ["C", 0.1667, 0.3333, 0.411], ["C", 0.3333, 0.6667, 0.411], ["C", 0.3333, 0.1667, 0.411], ["C", 0.5, 0.5, 0.411], ["C", 0.6667, 0.8333, 0.411], ["C", 0.5, 1.0, 0.411], ["C", 0.6667, 0.3333, 0.411], ["C", 0.8333, 0.6667, 0.411], ["C", 0.8333, 0.1667, 0.411], ["Si", 1.0, 0.5, 0.3705], ["Si", 0.1667, 0.8333, 0.3705], ["Si", 0.0, 0.0, 0.3705], ["Si", 0.1667, 0.3333, 0.3705], ["Si", 0.3333, 0.6667, 0.3705], ["Si", 0.3333, 0.1667, 0.3705], ["Si", 0.5, 0.5, 0.3705], ["Si", 0.6667, 0.8333, 0.3705], ["Si", 0.5, 1.0, 0.3705], ["Si", 0.6667, 0.3333, 0.3705], ["Si", 0.8333, 0.6667, 0.3705], ["Si", 0.8333, 0.1667, 0.3705], ["C", 0.1667, 0.6667, 0.3571], ["C", 0.3333, 0.0, 0.3571], ["C", 0.1667, 0.1667, 0.3571], ["C", 0.3333, 0.5, 0.3571], ["C", 0.5, 0.8333, 0.3571], ["C", 0.5, 0.3333, 0.3571], ["C", 0.6667, 0.6667, 0.3571], ["C", 0.8333, 0.0, 0.3571], ["C", 0.6667, 0.1667, 0.3571], ["C", 0.8333, 0.5, 0.3571], ["C", 0.0, 0.8333, 0.3571], ["C", 0.0, 0.3333, 0.3571], ["H", 0.1667, 0.6667, 0.3342], ["H", 0.3333, 0.0, 0.3342], ["H", 0.1667, 0.1667, 0.3342], ["H", 0.3333, 0.5, 0.3342], ["H", 0.5, 0.8333, 0.3342], ["H", 0.5, 0.3333, 0.3342], ["H", 0.6667, 0.6667, 0.3342], ["H", 0.8333, 0.0, 0.3342], ["H", 0.6667, 0.1667, 0.3342], ["H", 0.8333, 0.5, 0.3342], ["H", 0.0, 0.8333, 0.3342], ["H", 0.0, 0.3333, 0.3342], ["Si", 0.9927, 0.5033, 0.999], ["Si", 0.1752, 0.8465, 0.9974], ["Si", 0.9982, 0.001, 0.9996], ["Si", 0.1594, 0.3342, 0.998], ["Si", 0.3332, 0.6636, 0.9998], ["Si", 0.3319, 0.1671, 0.0009], ["Si", 0.494, 0.5011, 0.0003], ["Si", 0.6665, 0.8316, 0.9982], ["Si", 0.5018, 0.0003, 0.0018], ["Si", 0.6633, 0.3293, 0.0027], ["Si", 0.8328, 0.6639, 0.0001], ["Si", 0.8311, 0.1661, 0.0026], ["C", 0.1664, 0.6711, 0.0105], ["C", 0.3361, 0.0031, 0.0143], ["C", 0.1641, 0.1692, 0.0126], ["C", 0.3266, 0.4964, 0.014], ["C", 0.5, 0.8314, 0.0128], ["C", 0.4978, 0.3355, 0.0132], ["C", 0.6661, 0.6666, 0.0126], ["C", 0.8314, 0.9979, 0.0134], ["C", 0.6654, 0.1649, 0.0162], ["C", 0.8296, 0.4989, 0.0148], ["C", 0.0019, 0.8347, 0.0119], ["C", 0.9977, 0.3372, 0.0128], ["Si", 0.1666, 0.6679, 0.0527], ["Si", 0.3335, 0.0001, 0.0542], ["Si", 0.1661, 0.1676, 0.0534], ["Si", 0.3315, 0.4987, 0.0539], ["Si", 0.5004, 0.8327, 0.0536], ["Si", 0.4994, 0.3339, 0.0539], ["Si", 0.6666, 0.6669, 0.0534], ["Si", 0.8326, 0.9989, 0.0538], ["Si", 0.6664, 0.1662, 0.0552], ["Si", 0.833, 0.4999, 0.0544], ["Si", 0.0009, 0.8337, 0.0531], ["Si", 0.0002, 0.3348, 0.0536], ["C", 0.1667, 0.5, 0.0672], ["C", 0.3333, 0.8333, 0.0672], ["C", 0.1667, 1.0, 0.0672], ["C", 0.3333, 0.3333, 0.0672], ["C", 0.5, 0.6667, 0.0672], ["C", 0.5, 0.1667, 0.0672], ["C", 0.6667, 0.5, 0.0672], ["C", 0.8333, 0.8333, 0.0672], ["C", 0.6667, 1.0, 0.0672], ["C", 0.8333, 0.3333, 0.0672], ["C", 0.0, 0.6667, 0.0672], ["C", 0.0, 0.1667, 0.0672], ["Si", 0.1667, 0.5, 0.1077], ["Si", 0.3333, 0.8333, 0.1077], ["Si", 0.1667, 1.0, 0.1077], ["Si", 0.3333, 0.3333, 0.1077], ["Si", 0.5, 0.6667, 0.1077], ["Si", 0.5, 0.1667, 0.1077], ["Si", 0.6667, 0.5, 0.1077], ["Si", 0.8333, 0.8333, 0.1077], ["Si", 0.6667, 1.0, 0.1077], ["Si", 0.8333, 0.3333, 0.1077], ["Si", 0.0, 0.6667, 0.1077], ["Si", 0.0, 0.1667, 0.1077], ["C", 0.1667, 0.6667, 0.1211], ["C", 0.3333, 0.0, 0.1211], ["C", 0.1667, 0.1667, 0.1211], ["C", 0.3333, 0.5, 0.1211], ["C", 0.5, 0.8333, 0.1211], ["C", 0.5, 0.3333, 0.1211], ["C", 0.6667, 0.6667, 0.1211], ["C", 0.8333, 0.0, 0.1211], ["C", 0.6667, 0.1667, 0.1211], ["C", 0.8333, 0.5, 0.1211], ["C", 0.0, 0.8333, 0.1211], ["C", 0.0, 0.3333, 0.1211], ["Si", 0.1667, 0.6667, 0.1615], ["Si", 0.3333, 0.0, 0.1615], ["Si", 0.1667, 0.1667, 0.1615], ["Si", 0.3333, 0.5, 0.1615], ["Si", 0.5, 0.8333, 0.1615], ["Si", 0.5, 0.3333, 0.1615], ["Si", 0.6667, 0.6667, 0.1615], ["Si", 0.8333, 0.0, 0.1615], ["Si", 0.6667, 0.1667, 0.1615], ["Si", 0.8333, 0.5, 0.1615], ["Si", 0.0, 0.8333, 0.1615], ["Si", 0.0, 0.3333, 0.1615], ["C", 1.0, 0.5, 0.1748], ["C", 0.1667, 0.8333, 0.1748], ["C", 0.0, 0.0, 0.1748], ["C", 0.1667, 0.3333, 0.1748], ["C", 0.3333, 0.6667, 0.1748], ["C", 0.3333, 0.1667, 0.1748], ["C", 0.5, 0.5, 0.1748], ["C", 0.6667, 0.8333, 0.1748], ["C", 0.5, 1.0, 0.1748], ["C", 0.6667, 0.3333, 0.1748], ["C", 0.8333, 0.6667, 0.1748], ["C", 0.8333, 0.1667, 0.1748], ["Si", 1.0, 0.5, 0.2153], ["Si", 0.1667, 0.8333, 0.2153], ["Si", 0.0, 0.0, 0.2153], ["Si", 0.1667, 0.3333, 0.2153], ["Si", 0.3333, 0.6667, 0.2153], ["Si", 0.3333, 0.1667, 0.2153], ["Si", 0.5, 0.5, 0.2153], ["Si", 0.6667, 0.8333, 0.2153], ["Si", 0.5, 1.0, 0.2153], ["Si", 0.6667, 0.3333, 0.2153], ["Si", 0.8333, 0.6667, 0.2153], ["Si", 0.8333, 0.1667, 0.2153], ["C", 0.1667, 0.6667, 0.2288], ["C", 0.3333, 0.0, 0.2288], ["C", 0.1667, 0.1667, 0.2288], ["C", 0.3333, 0.5, 0.2288], ["C", 0.5, 0.8333, 0.2288], ["C", 0.5, 0.3333, 0.2288], ["C", 0.6667, 0.6667, 0.2288], ["C", 0.8333, 0.0, 0.2288], ["C", 0.6667, 0.1667, 0.2288], ["C", 0.8333, 0.5, 0.2288], ["C", 0.0, 0.8333, 0.2288], ["C", 0.0, 0.3333, 0.2288], ["H", 0.1667, 0.6667, 0.2517], ["H", 0.3333, 0.0, 0.2517], ["H", 0.1667, 0.1667, 0.2517], ["H", 0.3333, 0.5, 0.2517], ["H", 0.5, 0.8333, 0.2517], ["H", 0.5, 0.3333, 0.2517], ["H", 0.6667, 0.6667, 0.2517], ["H", 0.8333, 0.0, 0.2517], ["H", 0.6667, 0.1667, 0.2517], ["H", 0.8333, 0.5, 0.2517], ["H", 0.0, 0.8333, 0.2517], ["H", 0.0, 0.3333, 0.2517], ["O", 0.3925, 0.9729, 0.7839], ["O", 0.8358, 0.7789, 0.6681], ["O", 0.8337, 0.9292, 0.9254], ["O", 0.6156, 0.6735, 0.8316], ["O", 0.0311, 0.7504, 0.6587], ["B", 0.3012, 0.606, 0.8015], ["Si", 0.7143, 0.338, 0.9086], ["O", 0.2953, 0.1436, 0.6206], ["O", 0.3668, 0.1875, 0.8091], ["B", 0.5839, 0.3527, 0.7199], ["O", 0.5822, 0.6797, 0.6632], ["O", 0.993, 0.003, 0.9651], ["O", 0.1943, 0.5108, 0.6556], ["B", 0.3911, 0.8444, 0.7813], ["O", 0.9031, 0.605, 0.7135], ["O", 0.9685, 0.9726, 0.719], ["B", 0.9024, 0.737, 0.6489], ["O", 0.2102, 0.8934, 0.9629], ["O", 0.7312, 0.9115, 0.7488], ["O", 0.0308, 0.1954, 0.6855], ["O", 0.8339, 0.6423, 0.9653], ["O", 0.9181, 0.432, 0.8205], ["Si", 0.9304, 0.5888, 0.8221], ["B", 0.3974, 0.566, 0.9521], ["O", 0.9611, 0.5085, 0.9644], ["B", 0.1176, 0.5154, 0.7174], ["O", 0.486, 0.4156, 0.7867], ["B", 0.4209, 0.1519, 0.9018], ["O", 0.8327, 0.3733, 0.8835], ["O", 0.4864, 0.0893, 0.6689], ["O", 0.8515, 0.1459, 0.7182], ["O", 0.7, 0.1901, 0.9224], ["O", 0.1844, 0.3445, 0.6205], ["B", 0.049, 0.7034, 0.7145], ["O", 0.2681, 0.3424, 0.6677], ["O", 0.5456, 0.2884, 0.9035], ["O", 0.7404, 0.2412, 0.6643], ["O", 0.9721, 0.6612, 0.7904], ["O", 0.1896, 0.8605, 0.8802], ["B", 0.0329, 0.9101, 0.7336], ["O", 0.4549, 0.5828, 0.877], ["O", 0.2906, 0.8707, 0.658], ["O", 0.0555, 0.3905, 0.918], ["O", 0.0892, 0.6143, 0.8909], ["O", 0.0475, 0.6894, 0.8454], ["B", 0.2905, 0.972, 0.8644], ["O", 0.3757, 0.5447, 0.9236], ["B", 0.9416, 0.3409, 0.8374], ["B", 0.5607, 0.9258, 0.866], ["B", 0.7122, 0.7811, 0.6751], ["O", 0.846, 0.6848, 0.6219], ["O", 0.2071, 0.5075, 0.737], ["B", 0.2778, 0.4701, 0.7556], ["O", 0.328, 0.1538, 0.9663], ["O", 0.6883, 0.3202, 0.6213], ["B", 0.4467, 0.3747, 0.7588], ["O", 0.0321, 0.0158, 0.6197], ["B", 0.4227, 0.3342, 0.8106], ["O", 0.3467, 0.6472, 0.9654], ["B", 0.8638, 0.544, 0.952], ["B", 0.6129, 0.2014, 0.6788], ["B", 0.1628, 0.0847, 0.6343], ["B", 0.1606, 0.8165, 0.645], ["Si", 0.8197, 0.9793, 0.7198], ["O", 0.4716, 0.5071, 0.9658], ["O", 0.8585, 0.1962, 0.8324], ["B", 0.7836, 0.5913, 0.7266], ["O", 0.6198, 0.7248, 0.9142], ["B", 0.178, 0.5702, 0.6311], ["O", 0.5252, 0.0174, 0.9666], ["B", 0.1523, 0.2076, 0.674], ["B", 0.0755, 0.3003, 0.9359], ["B", 0.5762, 0.6726, 0.6344], ["Si", 0.7001, 0.0894, 0.8198], ["B", 0.7031, 0.8207, 0.9348], ["O", 0.1002, 0.8471, 0.7197], ["O", 0.8231, 0.192, 0.6211], ["O", 0.5895, 0.1518, 0.82], ["O", 0.7148, 0.0346, 0.7888], ["Si", 0.4555, 0.5617, 0.8433], ["O", 0.3682, 0.1103, 0.8749], ["O", 0.4118, 0.3965, 0.8352], ["O", 0.5067, 0.5404, 0.6206], ["O", 0.0456, 0.3883, 0.8586], ["Si", 0.9035, 0.7539, 0.7768], ["O", 0.0073, 0.3926, 0.7056], ["B", 0.2217, 0.4037, 0.6481], ["O", 0.3062, 0.665, 0.6178], ["O", 0.1533, 0.0883, 0.6633], ["Si", 0.6706, 0.1619, 0.9555], ["O", 0.7885, 0.6602, 0.7515], ["O", 0.0254, 0.9046, 0.7631], ["O", 0.7966, 0.4871, 0.9269], ["O", 0.3193, 0.9515, 0.8369], ["O", 0.142, 0.343, 0.963], ["O", 0.1592, 0.8338, 0.6164], ["O", 0.4993, 0.3006, 0.7437], ["O", 0.1416, 0.6516, 0.7116], ["Si", 0.0091, 0.4393, 0.8888], ["O", 0.3509, 0.4045, 0.7452], ["B", 0.7343, 0.6752, 0.8216], ["O", 0.8133, 0.1605, 0.9677], ["B", 0.9665, 0.2504, 0.7032], ["O", 0.611, 0.2642, 0.7036], ["O", 0.7747, 0.5768, 0.8302], ["O", 0.6517, 0.4995, 0.7145], ["O", 0.0428, 0.5243, 0.6197], ["O", 0.0293, 0.1633, 0.9264], ["B", 0.951, 0.0328, 0.9395], ["B", 0.2968, 0.0317, 0.9506], ["B", 0.1088, 0.7195, 0.8719], ["O", 0.3502, 0.0559, 0.9237], ["O", 0.5024, 0.8386, 0.7675], ["O", 0.7168, 0.8806, 0.6937], ["O", 0.6627, 0.8189, 0.9633], ["O", 0.6287, 0.9484, 0.8418], ["O", 0.8146, 0.7806, 0.8018], ["O", 0.2753, 0.4913, 0.7845], ["B", 0.7508, 0.2503, 0.6355], ["O", 0.4947, 0.9042, 0.8885], ["O", 0.347, 0.6098, 0.8289], ["Si", 0.4158, 0.0685, 0.8125], ["O", 0.6601, 0.3006, 0.9683], ["B", 0.4855, 0.6202, 0.9049], ["B", 0.421, 0.9852, 0.6489], ["B", 0.6486, 0.9298, 0.7685], ["O", 0.6455, 0.804, 0.6199], ["O", 0.481, 0.9965, 0.6218], ["O", 0.2829, 0.7183, 0.7921]]}, "structure_after_r2scan": {"lattice_angstrom": [[9.228, 5.328, 0.0], [-9.228, 5.328, 0.0], [0.0, 0.0, 46.777]], "sites_fractional": [["Si", 0.0057, 0.5047, 0.5849], ["Si", 0.166, 0.8356, 0.5828], ["Si", 0.0048, 0.0035, 0.5853], ["Si", 0.1689, 0.3349, 0.5851], ["Si", 0.329, 0.667, 0.5837], ["Si", 0.3284, 0.1647, 0.5857], ["Si", 0.5018, 0.5072, 0.5862], ["Si", 0.6641, 0.8295, 0.5858], ["Si", 0.4939, 0.9965, 0.5863], ["Si", 0.6693, 0.331, 0.5869], ["Si", 0.8377, 0.6701, 0.5867], ["Si", 0.8306, 0.1703, 0.5866], ["C", 0.1661, 0.6695, 0.5702], ["C", 0.3338, 0.0025, 0.5715], ["C", 0.1671, 0.1697, 0.5712], ["C", 0.334, 0.5016, 0.5718], ["C", 0.4991, 0.8332, 0.5726], ["C", 0.5007, 0.3351, 0.5753], ["C", 0.6704, 0.6674, 0.5721], ["C", 0.833, 0.0015, 0.5748], ["C", 0.6626, 0.1635, 0.5724], ["C", 0.8349, 0.5009, 0.5737], ["C", 0.9987, 0.8352, 0.5715], ["C", 0.0003, 0.3339, 0.5727], ["Si", 0.1663, 0.6669, 0.531], ["Si", 0.3339, 0.0008, 0.5317], ["Si", 0.1667, 0.1671, 0.5316], ["Si", 0.3335, 0.5, 0.5318], ["Si", 0.4998, 0.8334, 0.5321], ["Si", 0.5002, 0.3336, 0.533], ["Si", 0.6676, 0.6666, 0.5321], ["Si", 0.8332, 0.0003, 0.5328], ["Si", 0.6655, 0.1657, 0.5322], ["Si", 0.8336, 0.5002, 0.5326], ["Si", 0.999, 0.8334, 0.5317], ["Si", 0.9999, 0.3331, 0.5322], ["C", 0.1667, 0.5, 0.5187], ["C", 0.3333, 0.8333, 0.5187], ["C", 0.1667, 1.0, 0.5187], ["C", 0.3333, 0.3333, 0.5187], ["C", 0.5, 0.6667, 0.5187], ["C", 0.5, 0.1667, 0.5187], ["C", 0.6667, 0.5, 0.5187], ["C", 0.8333, 0.8333, 0.5187], ["C", 0.6667, 1.0, 0.5187], ["C", 0.8333, 0.3333, 0.5187], ["C", 0.0, 0.6667, 0.5187], ["C", 0.0, 0.1667, 0.5187], ["Si", 0.1667, 0.5, 0.4782], ["Si", 0.3333, 0.8333, 0.4782], ["Si", 0.1667, 1.0, 0.4782], ["Si", 0.3333, 0.3333, 0.4782], ["Si", 0.5, 0.6667, 0.4782], ["Si", 0.5, 0.1667, 0.4782], ["Si", 0.6667, 0.5, 0.4782], ["Si", 0.8333, 0.8333, 0.4782], ["Si", 0.6667, 1.0, 0.4782], ["Si", 0.8333, 0.3333, 0.4782], ["Si", 0.0, 0.6667, 0.4782], ["Si", 0.0, 0.1667, 0.4782], ["C", 0.1667, 0.6667, 0.4647], ["C", 0.3333, 0.0, 0.4647], ["C", 0.1667, 0.1667, 0.4647], ["C", 0.3333, 0.5, 0.4647], ["C", 0.5, 0.8333, 0.4647], ["C", 0.5, 0.3333, 0.4647], ["C", 0.6667, 0.6667, 0.4647], ["C", 0.8333, 0.0, 0.4647], ["C", 0.6667, 0.1667, 0.4647], ["C", 0.8333, 0.5, 0.4647], ["C", 0.0, 0.8333, 0.4647], ["C", 0.0, 0.3333, 0.4647], ["Si", 0.1667, 0.6667, 0.4244], ["Si", 0.3333, 0.0, 0.4244], ["Si", 0.1667, 0.1667, 0.4244], ["Si", 0.3333, 0.5, 0.4244], ["Si", 0.5, 0.8333, 0.4244], ["Si", 0.5, 0.3333, 0.4244], ["Si", 0.6667, 0.6667, 0.4244], ["Si", 0.8333, 0.0, 0.4244], ["Si", 0.6667, 0.1667, 0.4244], ["Si", 0.8333, 0.5, 0.4244], ["Si", 0.0, 0.8333, 0.4244], ["Si", 0.0, 0.3333, 0.4244], ["C", 1.0, 0.5, 0.411], ["C", 0.1667, 0.8333, 0.411], ["C", 0.0, 0.0, 0.411], ["C", 0.1667, 0.3333, 0.411], ["C", 0.3333, 0.6667, 0.411], ["C", 0.3333, 0.1667, 0.411], ["C", 0.5, 0.5, 0.411], ["C", 0.6667, 0.8333, 0.411], ["C", 0.5, 1.0, 0.411], ["C", 0.6667, 0.3333, 0.411], ["C", 0.8333, 0.6667, 0.411], ["C", 0.8333, 0.1667, 0.411], ["Si", 1.0, 0.5, 0.3705], ["Si", 0.1667, 0.8333, 0.3705], ["Si", 0.0, 0.0, 0.3705], ["Si", 0.1667, 0.3333, 0.3705], ["Si", 0.3333, 0.6667, 0.3705], ["Si", 0.3333, 0.1667, 0.3705], ["Si", 0.5, 0.5, 0.3705], ["Si", 0.6667, 0.8333, 0.3705], ["Si", 0.5, 1.0, 0.3705], ["Si", 0.6667, 0.3333, 0.3705], ["Si", 0.8333, 0.6667, 0.3705], ["Si", 0.8333, 0.1667, 0.3705], ["C", 0.1667, 0.6667, 0.3571], ["C", 0.3333, 0.0, 0.3571], ["C", 0.1667, 0.1667, 0.3571], ["C", 0.3333, 0.5, 0.3571], ["C", 0.5, 0.8333, 0.3571], ["C", 0.5, 0.3333, 0.3571], ["C", 0.6667, 0.6667, 0.3571], ["C", 0.8333, 0.0, 0.3571], ["C", 0.6667, 0.1667, 0.3571], ["C", 0.8333, 0.5, 0.3571], ["C", 0.0, 0.8333, 0.3571], ["C", 0.0, 0.3333, 0.3571], ["H", 0.1667, 0.6667, 0.3342], ["H", 0.3333, 0.0, 0.3342], ["H", 0.1667, 0.1667, 0.3342], ["H", 0.3333, 0.5, 0.3342], ["H", 0.5, 0.8333, 0.3342], ["H", 0.5, 0.3333, 0.3342], ["H", 0.6667, 0.6667, 0.3342], ["H", 0.8333, 0.0, 0.3342], ["H", 0.6667, 0.1667, 0.3342], ["H", 0.8333, 0.5, 0.3342], ["H", 0.0, 0.8333, 0.3342], ["H", 0.0, 0.3333, 0.3342], ["Si", 0.9934, 0.5018, 0.9993], ["Si", 0.1745, 0.8442, 0.9976], ["Si", 0.9979, 0.9983, 0.0001], ["Si", 0.1603, 0.3308, 0.999], ["Si", 0.3321, 0.6614, 0.9999], ["Si", 0.3318, 0.1652, 0.0009], ["Si", 0.4938, 0.4995, 0.0004], ["Si", 0.6665, 0.8289, 0.9982], ["Si", 0.5015, 0.9985, 0.0018], ["Si", 0.6637, 0.3278, 0.0026], ["Si", 0.8323, 0.6615, 0.0001], ["Si", 0.8315, 0.1642, 0.0027], ["C", 0.1665, 0.6696, 0.0107], ["C", 0.3362, 0.0014, 0.0144], ["C", 0.1644, 0.1662, 0.013], ["C", 0.3268, 0.4949, 0.0143], ["C", 0.4998, 0.8296, 0.0126], ["C", 0.4979, 0.3339, 0.013], ["C", 0.6662, 0.6645, 0.0127], ["C", 0.8312, 0.9962, 0.0135], ["C", 0.6655, 0.1634, 0.0161], ["C", 0.8294, 0.497, 0.0148], ["C", 0.0012, 0.8323, 0.0121], ["C", 0.9979, 0.3354, 0.013], ["Si", 0.1666, 0.6676, 0.0527], ["Si", 0.3336, 0.9998, 0.0541], ["Si", 0.1663, 0.167, 0.0535], ["Si", 0.3316, 0.4985, 0.054], ["Si", 0.5003, 0.8325, 0.0535], ["Si", 0.4994, 0.3337, 0.0538], ["Si", 0.6667, 0.6665, 0.0534], ["Si", 0.8324, 0.9985, 0.0538], ["Si", 0.6664, 0.166, 0.0551], ["Si", 0.8327, 0.4994, 0.0543], ["Si", 0.0007, 0.833, 0.0531], ["Si", 0.0001, 0.3344, 0.0536], ["C", 0.1667, 0.5, 0.0672], ["C", 0.3333, 0.8333, 0.0672], ["C", 0.1667, 1.0, 0.0672], ["C", 0.3333, 0.3333, 0.0672], ["C", 0.5, 0.6667, 0.0672], ["C", 0.5, 0.1667, 0.0672], ["C", 0.6667, 0.5, 0.0672], ["C", 0.8333, 0.8333, 0.0672], ["C", 0.6667, 1.0, 0.0672], ["C", 0.8333, 0.3333, 0.0672], ["C", 0.0, 0.6667, 0.0672], ["C", 0.0, 0.1667, 0.0672], ["Si", 0.1667, 0.5, 0.1077], ["Si", 0.3333, 0.8333, 0.1077], ["Si", 0.1667, 1.0, 0.1077], ["Si", 0.3333, 0.3333, 0.1077], ["Si", 0.5, 0.6667, 0.1077], ["Si", 0.5, 0.1667, 0.1077], ["Si", 0.6667, 0.5, 0.1077], ["Si", 0.8333, 0.8333, 0.1077], ["Si", 0.6667, 1.0, 0.1077], ["Si", 0.8333, 0.3333, 0.1077], ["Si", 0.0, 0.6667, 0.1077], ["Si", 0.0, 0.1667, 0.1077], ["C", 0.1667, 0.6667, 0.1211], ["C", 0.3333, 0.0, 0.1211], ["C", 0.1667, 0.1667, 0.1211], ["C", 0.3333, 0.5, 0.1211], ["C", 0.5, 0.8333, 0.1211], ["C", 0.5, 0.3333, 0.1211], ["C", 0.6667, 0.6667, 0.1211], ["C", 0.8333, 0.0, 0.1211], ["C", 0.6667, 0.1667, 0.1211], ["C", 0.8333, 0.5, 0.1211], ["C", 0.0, 0.8333, 0.1211], ["C", 0.0, 0.3333, 0.1211], ["Si", 0.1667, 0.6667, 0.1615], ["Si", 0.3333, 0.0, 0.1615], ["Si", 0.1667, 0.1667, 0.1615], ["Si", 0.3333, 0.5, 0.1615], ["Si", 0.5, 0.8333, 0.1615], ["Si", 0.5, 0.3333, 0.1615], ["Si", 0.6667, 0.6667, 0.1615], ["Si", 0.8333, 0.0, 0.1615], ["Si", 0.6667, 0.1667, 0.1615], ["Si", 0.8333, 0.5, 0.1615], ["Si", 0.0, 0.8333, 0.1615], ["Si", 0.0, 0.3333, 0.1615], ["C", 1.0, 0.5, 0.1748], ["C", 0.1667, 0.8333, 0.1748], ["C", 0.0, 0.0, 0.1748], ["C", 0.1667, 0.3333, 0.1748], ["C", 0.3333, 0.6667, 0.1748], ["C", 0.3333, 0.1667, 0.1748], ["C", 0.5, 0.5, 0.1748], ["C", 0.6667, 0.8333, 0.1748], ["C", 0.5, 1.0, 0.1748], ["C", 0.6667, 0.3333, 0.1748], ["C", 0.8333, 0.6667, 0.1748], ["C", 0.8333, 0.1667, 0.1748], ["Si", 1.0, 0.5, 0.2153], ["Si", 0.1667, 0.8333, 0.2153], ["Si", 0.0, 0.0, 0.2153], ["Si", 0.1667, 0.3333, 0.2153], ["Si", 0.3333, 0.6667, 0.2153], ["Si", 0.3333, 0.1667, 0.2153], ["Si", 0.5, 0.5, 0.2153], ["Si", 0.6667, 0.8333, 0.2153], ["Si", 0.5, 1.0, 0.2153], ["Si", 0.6667, 0.3333, 0.2153], ["Si", 0.8333, 0.6667, 0.2153], ["Si", 0.8333, 0.1667, 0.2153], ["C", 0.1667, 0.6667, 0.2288], ["C", 0.3333, 0.0, 0.2288], ["C", 0.1667, 0.1667, 0.2288], ["C", 0.3333, 0.5, 0.2288], ["C", 0.5, 0.8333, 0.2288], ["C", 0.5, 0.3333, 0.2288], ["C", 0.6667, 0.6667, 0.2288], ["C", 0.8333, 0.0, 0.2288], ["C", 0.6667, 0.1667, 0.2288], ["C", 0.8333, 0.5, 0.2288], ["C", 0.0, 0.8333, 0.2288], ["C", 0.0, 0.3333, 0.2288], ["H", 0.1667, 0.6667, 0.2517], ["H", 0.3333, 0.0, 0.2517], ["H", 0.1667, 0.1667, 0.2517], ["H", 0.3333, 0.5, 0.2517], ["H", 0.5, 0.8333, 0.2517], ["H", 0.5, 0.3333, 0.2517], ["H", 0.6667, 0.6667, 0.2517], ["H", 0.8333, 0.0, 0.2517], ["H", 0.6667, 0.1667, 0.2517], ["H", 0.8333, 0.5, 0.2517], ["H", 0.0, 0.8333, 0.2517], ["H", 0.0, 0.3333, 0.2517], ["O", 0.4319, 0.9149, 0.7868], ["O", 0.8305, 0.7405, 0.6701], ["O", 0.8367, 0.9132, 0.9257], ["O", 0.6393, 0.6208, 0.8349], ["O", 0.0324, 0.7303, 0.6579], ["B", 0.3351, 0.5451, 0.8043], ["Si", 0.7179, 0.3336, 0.9085], ["O", 0.2983, 0.1447, 0.6204], ["O", 0.4177, 0.1408, 0.8106], ["B", 0.6321, 0.2959, 0.7236], ["O", 0.5861, 0.6782, 0.6636], ["O", 0.9923, 0.9952, 0.9656], ["O", 0.1837, 0.4957, 0.6557], ["B", 0.4306, 0.7855, 0.7868], ["O", 0.9586, 0.5741, 0.7139], ["O", 0.9882, 0.9221, 0.7184], ["B", 0.9017, 0.7149, 0.6491], ["O", 0.2093, 0.8913, 0.9631], ["O", 0.7588, 0.8568, 0.7506], ["O", 0.0973, 0.1922, 0.6999], ["O", 0.8322, 0.6378, 0.9652], ["O", 0.9579, 0.4011, 0.8226], ["Si", 0.9657, 0.556, 0.8231], ["B", 0.397, 0.5661, 0.9521], ["O", 0.9633, 0.5087, 0.9648], ["B", 0.1794, 0.4928, 0.7268], ["O", 0.5439, 0.3806, 0.7932], ["B", 0.436, 0.1389, 0.9022], ["O", 0.8378, 0.3624, 0.8839], ["O", 0.5149, 0.0204, 0.671], ["O", 0.8888, 0.1112, 0.726], ["O", 0.6981, 0.183, 0.9223], ["O", 0.1797, 0.3363, 0.62], ["B", 0.1003, 0.6745, 0.7192], ["O", 0.2733, 0.3387, 0.6662], ["O", 0.5474, 0.2834, 0.9048], ["O", 0.7384, 0.2394, 0.6648], ["O", 0.9955, 0.6166, 0.7906], ["O", 0.2272, 0.8396, 0.8802], ["B", 0.056, 0.8663, 0.7339], ["O", 0.4848, 0.5266, 0.8811], ["O", 0.2897, 0.8468, 0.6575], ["O", 0.0487, 0.3796, 0.9219], ["O", 0.0954, 0.596, 0.8918], ["O", 0.0891, 0.6713, 0.844], ["B", 0.3429, 0.943, 0.8659], ["O", 0.3835, 0.5504, 0.9233], ["B", 0.9768, 0.3104, 0.8403], ["B", 0.608, 0.887, 0.8695], ["B", 0.718, 0.7631, 0.6764], ["O", 0.8462, 0.6775, 0.6217], ["O", 0.2975, 0.4857, 0.7355], ["B", 0.3548, 0.4437, 0.7565], ["O", 0.3287, 0.1512, 0.9662], ["O", 0.6869, 0.3175, 0.6215], ["B", 0.5268, 0.3531, 0.7644], ["O", 0.0342, 0.016, 0.62], ["B", 0.4716, 0.2863, 0.815], ["O", 0.3414, 0.6423, 0.9655], ["B", 0.8654, 0.5414, 0.9521], ["B", 0.6221, 0.1486, 0.6813], ["B", 0.1663, 0.0833, 0.634], ["B", 0.1615, 0.805, 0.6445], ["Si", 0.8476, 0.9419, 0.7226], ["O", 0.4696, 0.5057, 0.966], ["O", 0.9118, 0.1673, 0.8333], ["B", 0.828, 0.5368, 0.7251], ["O", 0.6391, 0.6873, 0.9176], ["B", 0.1719, 0.5598, 0.6313], ["O", 0.5249, 0.0162, 0.9667], ["B", 0.1796, 0.2045, 0.6772], ["B", 0.0732, 0.2874, 0.9379], ["B", 0.5782, 0.6708, 0.6347], ["Si", 0.7548, 0.048, 0.8223], ["B", 0.7104, 0.8006, 0.936], ["O", 0.141, 0.8175, 0.7218], ["O", 0.8199, 0.1884, 0.6214], ["O", 0.6422, 0.1069, 0.8196], ["O", 0.7718, 0.9801, 0.7931], ["Si", 0.4835, 0.5018, 0.8475], ["O", 0.4232, 0.0824, 0.8756], ["O", 0.4508, 0.3383, 0.8402], ["O", 0.5074, 0.539, 0.6209], ["O", 0.0586, 0.3573, 0.8647], ["Si", 0.916, 0.696, 0.7758], ["O", 0.0493, 0.366, 0.7231], ["B", 0.2171, 0.3933, 0.6475], ["O", 0.3017, 0.6538, 0.6184], ["O", 0.1594, 0.0833, 0.6632], ["Si", 0.6715, 0.1588, 0.9556], ["O", 0.8112, 0.5953, 0.7499], ["O", 0.0335, 0.8511, 0.7631], ["O", 0.8017, 0.4829, 0.9267], ["O", 0.3832, 0.9133, 0.8402], ["O", 0.1446, 0.3304, 0.964], ["O", 0.1622, 0.8419, 0.6168], ["O", 0.5871, 0.2814, 0.7515], ["O", 0.1977, 0.6279, 0.7225], ["Si", 0.0108, 0.4215, 0.8913], ["O", 0.4452, 0.3932, 0.7483], ["B", 0.7539, 0.6219, 0.8226], ["O", 0.8138, 0.1572, 0.9678], ["B", 0.0146, 0.228, 0.7164], ["O", 0.6034, 0.1748, 0.709], ["O", 0.8106, 0.5398, 0.8328], ["O", 0.7092, 0.4299, 0.7114], ["O", 0.0386, 0.519, 0.6198], ["O", 0.0262, 0.1525, 0.9268], ["B", 0.951, 0.0213, 0.9398], ["B", 0.2953, 0.0287, 0.9507], ["B", 0.1371, 0.7003, 0.8716], ["O", 0.345, 0.0498, 0.9232], ["O", 0.5482, 0.7769, 0.7774], ["O", 0.7389, 0.867, 0.6956], ["O", 0.6641, 0.8129, 0.9633], ["O", 0.6893, 0.9193, 0.8469], ["O", 0.8156, 0.7133, 0.7996], ["O", 0.3224, 0.4428, 0.7851], ["B", 0.7482, 0.2474, 0.6358], ["O", 0.53, 0.8534, 0.8906], ["O", 0.3648, 0.5335, 0.8322], ["Si", 0.4674, 0.0221, 0.8139], ["O", 0.6636, 0.2991, 0.9682], ["B", 0.504, 0.5907, 0.9071], ["B", 0.4277, 0.9502, 0.6489], ["B", 0.6927, 0.8726, 0.7739], ["O", 0.6459, 0.8021, 0.6203], ["O", 0.4773, 0.9842, 0.6211], ["O", 0.3165, 0.6598, 0.7965]]}, "definitions": "The barrier for holes is the channel's valence edge less the insulator's, and that for electrons is the insulator's conduction edge less the channel's. By our own rule, the glass's valence edge passes over one filled level for every 20 anions, which in oxides usually puts it 0.2 to 0.7 eV under the highest, and with nitrogen can put it further. Its conduction edge passes over up to as many empty levels that are spread over fewer than ten atoms.", "run_times": ["r²SCAN and HSE06 on the channel's crystal (8 atoms): 8 s on 16 vCPUs (Intel Xeon).", "melt, quench and vibrations of the glass with PET-MAD, 6 runs (130 atoms): 3,027 to 3,882 s each on 4 vCPUs (AMD EPYC).", "r²SCAN relaxation of the glass in the DFT code, 6 runs (130 atoms): 197 to 810 s each on 16 vCPUs (AMD EPYC, Intel Xeon).", "levels of the glass in the DFT code, once with HSE06 and twice with dielectric-dependent PBE0, 6 runs (130 atoms): 247 to 446 s each on 16 vCPUs (AMD EPYC).", "melt and quench of the insulator on the channel with PET-MAD, 10 runs (297 atoms): 1,254 to 2,133 s each on 16 vCPUs (AMD EPYC, Intel Xeon).", "r²SCAN relaxation of the stack in the DFT code, 10 runs (393 atoms): 290 to 465 s each on 16 vCPUs (Intel Xeon)."]}